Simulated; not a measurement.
{"formula": "Cu3AsS4", "space_group": "Pmn2_1", "property": "barrier to an ion's migration", "of": {"ion": "Cu", "charge": 1, "mechanism": "interstitial", "path": "the easiest"}, "method": {"name": "r²SCAN in a supercell, on paths from nudged elastic bands in the learned potential PET-MAD", "program": "The DFT code, with UPET 0.3.1 and ASE 3.30 for the paths", "known_error": "For insulators' own interstitials we have compared only four barriers with measurements, and plain r²SCAN was 0.2 to 0.4 eV too low for F in three fluorites, and 0.06 for Ag in AgBr."}, "notes": ["The barrier is the least energy, above the lowest form of one isolated interstitial, at which the hops that were found join into an endless path. The energy to make the interstitial, its binding to other defects, and zero-point motion are left out.", "The potential's own figures, the hops' lengths, the neighbours at the saddle and the size corrections come from structures that the learned potential PET-MAD relaxed and DFT didn't. The potential was trained on r²SCAN, and has no notion of charge.", "Each energy has its own size correction, for the strain between the defect and its periodic copies, which the potential finds in a cell of 256 atoms.", "The limiting hop is that of DFT's path, and needn't be the one that sets the potential's own barrier.", "An element's sites are numbered in the order in which the structure lists them.", "The search follows a limited number of forms and hops, and can miss a lower path.", "Fixed settings of the search for hops, unless a run says otherwise: BFGS relaxes the defect's forms to 0.015 eV/Å or for 150 steps, whichever comes first. Each hop is first relaxed halfway along, in up to 5 of the roomiest ways past the atoms in between. Only hops that may bear on a barrier, and a few more, get a band, by one of those ways. Another way gets one only if its middle lies below that band's top, so a lower way can be missed. A band starts with 5 to 9 images between its ends, and has springs of 1 eV/Å² and the improved tangent. FIRE moves it to 0.3 eV/Å or for 25 steps, and then, with its top image climbing and looser limits for the others, to 0.04 eV/Å or for 80 steps. A band that passes a resting place is split there. A top image that hasn't settled is then moved on its own, by BFGS. A hop is given up if its ends relax to other places, if over 0.12 eV/Å is left on its top image, or if an atom jumps over 2.2 Å between images. In a larger cell BFGS relaxes each form and saddle to 0.01 eV/Å or for 110 steps, with a saddle kept from moving along its unstable mode, or along its band if none is found. It counts as lost there if its fastest atom's distance to one of its 4 nearest neighbours changes by over 0.3 Å. Any band still running 120 minutes into the search is stopped, and so is any relaxation at 180 minutes.", "Fixed settings of the denser bands in PET-MAD: up to 12 hops that still have no saddle, and may decide the easiest path or the barrier that was asked for, get such bands from two starts, and keep the lower. Those have 7 to 35 images between their ends, whatever number the run has set, and springs of 5 eV/Å². FIRE moves them whole for up to 250 steps, and only then do their top images climb, by BFGS. They are given up 220 minutes into the search, and in this potential the search's other two limits on time are 180 minutes longer than usual.", "Fixed settings of DFT's correction of a hop: it takes up to 10 quasi-Newton steps, which start from the potential's force constants and move no atom over 0.2 Å. They end once the next is predicted to change the energy by under 0.02 eV, or 0.06 after the last that is allowed, and that change is added. A saddle whose first forces reach 0.15 eV/Å (rms) is also tested by a step off it, if any step is left.", "The remaining notes are on the crystal's structure and ground state.", "r²SCAN puts Cu's and Ag's filled d levels too high, so such a compound's gap is typically 0.6 to 1.1 eV too narrow, and can close."], "caution": "Some of these results are doubtful; see the notes after them.", "structure": {"cell": {"a": 7.373, "b": 6.407, "c": 6.127}, "sites": [["Cu", "2a", 0, 0.1595, 0], ["Cu", "4b", 0.2494, 0.3285, 0.5047], ["As", "2a", 0, 0.83, 0.498], ["S", "2a", 0, 0.1575, 0.3719], ["S", "2a", 0, 0.8268, 0.8646], ["S", "4b", 0.2489, 0.6626, 0.3747]], "relaxed_in": "r²SCAN", "starting_structure": "a measured one from the Crystallography Open Database"}, "values": {"barrier_eV": 0.08, "path_crosses_the_crystal": "along c", "hops_calculated_in_DFT": [{"between": "form C and form B", "atoms_move_by_Å": [1.59, 1.16], "saddle_above_the_lowest_form_eV": 0.07}, {"between": "form C and form B", "atoms_move_by_Å": [1.22, 0.87], "saddle_above_the_lowest_form_eV": 0.08}], "energy_above_the_lowest_form_eV": {"form A": 0.0, "form C": 0.06, "form B": 0.07, "form D": 0.15}, "neighbours_of_the_ion_that_moves_farthest": {"at_the_limiting_saddle": "3 S at 2.19 to 2.31 Å and 1 Cu at 2.45 Å", "nearest_other_atom_there": "S at 2.70 Å", "nearest_S_there_had_they_not_moved": "2.13 to 2.22 Å", "nearest_S_when_it_is_on_its_lattice_site": "4 at 2.28 Å"}, "size_correction_in_the_barrier_eV": -0.02, "by_the_learned_potential_alone": {"barrier_eV": 0.06, "energies_along_the_limiting_hop_without_size_correction_eV": [0.05, 0.07, 0.07, 0.06, 0.04, 0.03, 0.02], "limiting_hop_bows_by_Å": 0.0}}, "ground_state": {"method": "r²SCAN", "program": "dft", "energy_above_hull_meV_per_atom": 24, "magnetic_order": "none"}, "notes_on_the_results": {"notes": ["The supercell has 64 atoms and repeats every 11.5 Å, with the crystal's lattice held. The interstitial is made by adding Cu⁺, against a uniform background charge, so no polaron goes with it. The crystal's gap is too narrow to tell whether the interstitial keeps that charge, or passes some of it to the bands.", "As the potential relaxes it, without DFT, the interstitial can rest in several forms. Form A is at (0.00, 0.49, 0.20), with 3 S at 2.41 Å, 3 more S at 2.91 to 2.96 Å, 1 As at 2.97 Å and 5 Cu at 2.49 to 2.84 Å. Form B, which is 0.02 eV higher, is a pair of Cu atoms 2.43 Å apart, in place of one on a site of Cu2. Form C, which is 0.04 eV higher, is at (0.13, 0.40, 0.16), with 3 S at 2.21 to 2.30 Å and 3 Cu at 2.44 Å. Form D, which is 0.09 eV higher, is at (0.25, 0.00, 0.28), with 3 S at 2.27 to 2.31 Å, 2 As at 2.71 to 2.82 Å and 4 Cu at 2.56 to 2.67 Å.", "For the saddle, DFT's energy is that of a structure which the potential relaxed and DFT didn't, since DFT's forces on it were already small.", "On the potential's interstitial and saddle, r²SCAN found forces of 0.06 eV/Å (rms). Relaxing the interstitial in r²SCAN moved atoms by up to 0.07 Å. That took 1 step for the interstitial.", "Of 40 candidate hops, the potential has a finished band for 26. The search dropped 8 of the 40 beforehand, for lying over about 5 eV halfway or for sliding to another resting place. With no correction for the cell's size, it has the limiting hop's top at 0.07 eV. The lowest hops that this calculation left to the potential are one from form A to form C, of 1.11 Å, with its top at 0.08 eV; one from form A to form B, in which 2 atoms move together, by 1.59 and 1.27 Å, at 0.08 eV; one from form A to form D, in which 2 atoms move together, by 2.69 and 2.46 Å, at 0.22 eV. Those with no finished band include one from form B to form D, in which 3 atoms move, by 2.49, 2.44 and 1.22 Å, whose roughly relaxed middle lies at 0.23 eV.", "By the potential alone, on structures that it relaxed and with its size corrections, joining hops into one network in the ac plane takes 0.01 eV more than its own easiest path.", "Joining hops into one network in all three directions takes 0.22 eV, by a calculation that rests partly on structures which only the potential relaxed.", "In the supercell the potential has 0.07 eV for the saddle that limits its own easiest path, and on the same structures, with no atom moved, a second potential, PET-OMat, has 0.14 eV."]}, "run_times": {"this_property": ["The learned potential PET-MAD, relaxations and nudged elastic bands for an interstitial's hops, then single points of the smaller cell in PET-OMat (65 atoms, at least 26 paths, minima and saddles relaxed again with 257 atoms): 43 min on 16 vCPUs (AMD EPYC).", "The learned potential PET-MAD, finite-difference Hessian to precondition DFT's steps, 6 runs (65 atoms): 59 to 66 s each on 4 vCPUs (AMD EPYC), summing to 6.2 min.", "r²SCAN single point, 2 runs (65 atoms, 4 k-points, charged cell): 32 to 41 s each on 4 vCPUs (AMD EPYC).", "r²SCAN single point, 9 runs (65 atoms, 4 k-points, charged cell): 13 to 16 s each on 16 vCPUs (AMD EPYC), summing to 2.2 min.", "Together these used 13 vCPU-hours."]}}